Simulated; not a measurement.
{"formula": "ZnTaO3F", "space_group": "P-1", "property": "Bader charges", "method": {"name": "r²SCAN, with Bader's analysis of the density", "program": "our DFT code", "known_error": "In our tests on over 100 crystals, our DFT code's and VASP's mean charges of an element differed by 0.01 e in the median, and by about 0.3 e at most, in perchlorates, where our DFT code's match a calculation with all the electrons."}, "notes": ["Sites are numbered by element in the order of the structure's list, and are given only where an element's atoms differ by 0.05 e or more.", "A Bader charge is not an oxidation state: in a salt it's usually smaller, and in an alloy it also counts how the atoms share the space.", "Our own script averages the atoms' charges, and gives any maximum of the density on a bond between two like atoms of a non-metal or metalloid to those atoms.", "The values leave out spin–orbit coupling.", "The remaining notes are on the crystal's structure and ground state.", "In a wide-gap oxide of Ti, V, Nb, Ta, Mo or W, the gap in r²SCAN is typically 0 to 15% below the measured edge of absorption, by our tests."], "values": {"mean_charges_e": {"Zn": 1.43, "Ta": 3.01, "O": -1.22, "F": -0.78}, "charges_of_unlike_sites_e": {"O1": -1.23, "O2": -1.13, "O3": -1.3}, "mean_basin_volumes_Å3": {"Zn": 10.3, "Ta": 9.5, "O": 14.4, "F": 13.4}}, "structure": {"cell": {"a": 3.788, "b": 6.655, "c": 6.503, "alpha": 69.05, "beta": 88.51, "gamma": 87.3}, "sites": [["Zn", "2i", 0.1253, 0.3488, 0.2076], ["Ta", "2i", 0.2494, 0.1603, 0.7856], ["O", "2i", 0.212, 0.384, 0.9021], ["O", "2i", 0.2431, 0.3097, 0.4955], ["O", "2i", 0.2504, 0.9191, 0.1417], ["F", "2i", 0.2679, 0.8665, 0.739]], "relaxed_in": "r²SCAN", "starting_structure": "a calculated one from the Open Quantum Materials Database"}, "ground_state": {"method": "r²SCAN", "program": "our DFT code", "energy_above_hull_meV_per_atom": 33, "magnetic_order": "none"}, "run_times": {"this_property": ["Our DFT code, r²SCAN single point with Bader charges (12 atoms, 250 k-points): 12 s on 16 vCPUs (AMD EPYC)."]}}